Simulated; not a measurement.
{"formula": "Ag2GeS3", "space_group": "Cmc2_1", "property": "relaxed structure and ground state", "method": {"name": "revPBE+D3", "program": "dft", "in_general": "The crystal is relaxed with density functional theory in a plane-wave PAW code, using revPBE+D3, with spin. That is revPBE, a GGA functional, with the D3(BJ) correction for dispersion forces. DFT starts from a learned potential's guess (PET-MAD or PET-OMat) where that lies near the starting structure, and from the starting structure too where the guess goes far. A few collinear magnetic orders are tried wherever a moment survives, and the relaxation keeps the starting symmetry unless such an order lowers it. All this is at 0 K, for perfectly ordered crystals, without zero-point energy, spin–orbit coupling or a Hubbard U."}, "values": {"volume_Å3_per_atom": 21.45, "density_g_per_cm3": 4.96, "formation_energy_eV_per_atom": -0.195, "band_gap_eV": 0.56, "least_direct_gap_eV": 0.81, "magnetic_order": "none"}, "structure": {"cell": {"a": 11.429, "b": 7.041, "c": 6.397}, "sites": [["Ag", "8b", 0.1478, 0.1277, 0], ["Ge", "4a", 0, 0.3465, 0.4664], ["S", "4a", 0, 0.3542, 0.8305], ["S", "8b", 0.1628, 0.2047, 0.38]], "relaxed_in": "revPBE+D3", "starting_structure": "a calculated one from the Materials Project", "before_relaxation": {"space_group": "Cmc2_1", "cell": {"a": 11.824, "b": 7.03, "c": 6.446}, "sites": [["Ag", "8b", 0.1554, 0.1498, 0], ["Ge", "4a", 0, 0.3392, 0.4721], ["S", "4a", 0, 0.3598, 0.8358], ["S", "8b", 0.1563, 0.1938, 0.3896]]}}, "notes_on_the_results": {"notes": ["Relaxed Ag₂GeS₃: space group Cmc2_1, 12 atoms in the primitive cell, 21.45 Å³ per atom, 4.96 g/cm³", "Neighbours: Ag has 4 S at 2.47 to 2.58 Å [AgS₄, with angles of 98, 106, 109 and 120°]. Ge has 4 S (2 at 2.18, 1 at 2.28 and 1 at 2.33 Å) [GeS₄ tetrahedron, angles 105 to 117°]. S1 has 2 Ge at 2.28 and 2.33 Å (114° apart) and 2 Ag at 2.56 Å. S2 has 1 Ge at 2.18 Å and 3 Ag (1 at 2.47, 1 at 2.50 and 1 at 2.58 Å). The shortest Ag–Ag distance is 3.38 Å, Ag–Ge 3.75 Å and Ge–Ge 3.86 Å.", "Formation energy: −0.195 eV per atom, from fcc Ag (space group Fm-3m), Ge (space group Fd-3m) and orthorhombic S₈ (space group Fddd).", "Magnetism: no moments survive from a start with parallel spins.", "Band gap (revPBE+D3): 0.56 eV, indirect, from the zone-boundary point k = (1, 0, 0) to Γ. The least direct gap is 0.81 eV, at Γ. Here k is in the reciprocal axes of the conventional cell."]}, "run_times": {"this_calculation": ["revPBE+D3 single point, 3 runs (12 atoms): from 23 s (160 k-points) to 27 s (36 k-points, spin-polarised) on 4 vCPUs (Intel Xeon), summing to 74 s.", "revPBE+D3 relaxation (12 atoms, 72 k-points, 8 steps): 34 s on 4 vCPUs (Intel Xeon).", "revPBE+D3 single point with band energies, 2 runs (12 atoms, 105 k-points): 14 s (bands at 8 k-points) and 44 s (bands at 100 k-points) on 4 vCPUs (Intel Xeon).", "s-dftd3, D3 dispersion energies at several volumes (12 atoms): 1 s on 4 vCPUs (AMD EPYC).", "Together these used 11 vCPU-minutes."]}}